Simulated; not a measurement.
{"formula": "V2PtGe", "space_group": "P4/mmm", "property": "magnetocrystalline anisotropy and orbital moments", "method": {"name": "r²SCAN with spin–orbit coupling, in the projected form, by second variation, summed by tetrahedra, without the spins' canting", "program": "dft", "known_error": "On 20 ferromagnetic metals in our tests, given their measured structures and orders, it had the measured easy direction for 16 and the anisotropy constant within a factor of two for 10, but another order can reverse its sign. r²SCAN has no unique form for spins that can tilt. On 60 random magnets with small cells, in the DFT code but with smearing, older PAW data and coarser k-meshes, the spin–orbit part in its multicollinear form, which we trust less, differed from the projected form's by a median of 21%, and had the other sign for 6."}, "notes": ["In the calculated order, spins are opposed in all of the V–V pairs at 2.65 Å and in none at 3.74 Å. The real crystal's pattern can be another.", "With so heavy an element, second variation can be a third off a self-consistent result.", "The anisotropy is for 0 K, and includes the dipolar energy. We haven't tested the orbital moments against measurements.", "The remaining notes are on the crystal's structure and ground state.", "r²SCAN can give a metal moments that are too large, or that the real one lacks, and can choose the wrong order."], "structure": {"cell": {"a": 3.743, "c": 4.088}, "sites": [["V", "2e", 0, 0.5, 0.5], ["Pt", "1a", 0, 0, 0], ["Ge", "1c", 0.5, 0.5, 0]], "relaxed_in": "r²SCAN", "starting_structure": "a calculated one from the Alexandria database"}, "values": {"anisotropy_constant_MJ_per_m3": -2.17, "anisotropy_energy_meV_per_magnetic_atom": -0.39, "easy_plane_at_right_angles_to": "c", "direction_is_clear_of_the_k_point_error": true, "orbital_moments_μB": {"spins along c": {"V": -0.01}, "spins along a": {"V": -0.006}}}, "ground_state": {"method": "r²SCAN", "program": "dft", "energy_above_hull_meV_per_atom": null, "magnetic_order": "antiferromagnetic"}, "notes_on_the_results": {"notes": ["Spin–orbit coupling is added to the collinear state by second variation. In r²SCAN the spin moments within atomic spheres are V ±1.51 μB.", "The spins lie in the plane at right angles to c. Along c they cost 0.387 meV per magnetic atom more, so K = −2.17 MJ/m³, to within about 0.21 from the k-points and how they are summed.", "In meV per magnetic atom, the energy along a less that along c is made of −0.396 from spin–orbit coupling in second variation with smearing, −0.009 from removing the smearing and +0.017 from the dipolar fields between the atoms (without a sample's shape). Half the change in each element's spin–orbit energy is V +0.059, Pt −0.493, Ge +0.012. That splits what two elements cause together equally between them, and would add up to the first part if second order were exact.", "Orbital moments are means over a site's atoms, projected on orthogonalised (Löwdin) atomic orbitals, in second variation, and positive where parallel to the atom's spin.", "The dipolar part is summed over the spin density of the run without spin–orbit coupling. It leaves out each atom's field on itself, taking an atom to be all the points that lie nearest to it.", "In its projected form, r²SCAN sees the spin density only along the direction that is being tested, so a tilt of the spins away from that direction has no exchange field. Symmetry lets the spins cant when they lie along some of these directions. The projected form leaves out the energy of that canting, which can exceed the whole anisotropy, and reverse its sign.", "The finest k-mesh has 18,522 points. The directions' energies are summed on it by tetrahedra, which have no smearing but converge more slowly with the k-mesh. The density, the spin and orbital moments and the elements' shares have a Gaussian smearing of 0.1 eV. The PAW data and the cutoff, of 627 eV, are the defaults of the DFT code.", "The remaining notes are on the crystal's structure and ground state.", "The energy above the hull isn't given."]}, "run_times": {"this_property": ["r²SCAN single point (4 atoms, 686 k-points, spin-polarised): 26 s on 4 vCPUs (Intel Xeon).", "NumPy and SciPy, dipolar sum over the spin density: 3 s on 4 vCPUs (Intel Xeon).", "r²SCAN single point with force-theorem magnetic anisotropy, continued from the converged state, 2 runs (4 atoms, 686 k-points, spin-polarised): 3.6 min (5,488-point k-mesh for the non-self-consistent bands) and 8.9 min (18,522-point k-mesh for the non-self-consistent bands) on 4 vCPUs (Intel Xeon).", "Together these used 52 vCPU-minutes."]}}